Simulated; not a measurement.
{"material": "amorphous SiO₂/largely crystalline HfO₂ with an oxide layer of 75% Sn and 25% Mg", "family": "dipole layers between amorphous silica and largely crystalline hafnia", "design": {"dopant": "Sn", "codopant": "Mg", "share": 25}, "added_cations_1e14_per_cm2": {"Mg": 1.81, "Sn": 5.44}, "method": "Learned potentials made this structure. NEP89 quenched the two films, and PET-MAD relaxed them, and then, with every mass set to 25 u, melted the middle of the stack at 5000 K, held it at 3200 K for 4.5 ps, cooled it to 1400 K in 9 ps and then to 100 K, and relaxed it. r²SCAN at 500 eV (PAW, Γ point, dipole correction) then relaxed it for up to 12 steps, towards 0.12 eV/Å. Atoms tagged 0 stayed where the potentials put them, and those tagged 2 moved as one body. The undoped stacks' and crystalline oxides' values were calculated beforehand in the DFT code, with the same PAW files. A threshold shift is the vacuum step of a blank, which is the same stack with a layer of HfO₂, less this stack's.", "check_against_measurements": "This method missed its check: for six elements, differences between mean shifts were 0.32 V off, where 0.25 was allowed and predicting no change gives 0.44. That supports a large change's direction, and not its size. The other quantities are unchecked. No measured shift was compared for Sn.", "limits": "There is no silicon channel, gate metal or fixed charge, and the layer was put at the interface by hand. The potentials have no explicit long-range electrostatics. PET-MAD's energies favour large dipoles more than r²SCAN's do, so it probably exaggerates differences between layers. The slab's free faces can set its gap. The melt's height is fixed by an assumed volume for each oxide, which the added thickness mostly repeats.", "note": "This is one small glass. Its step scatters from glass to glass by 0.6 to 1.2 V, depending on the layer, so only the mean of many is a prediction. A state's shares are as the DFT code divides it among the atoms, and another division would give other shares.", "zero_of_the_shifts": "The blank only adds HfO₂ to HfO₂, which should shift nothing, yet its vacuum step lies 0.26 ± 0.05 V from that of the stack with no layer, for an unknown cause. So the zero of these shifts is unsure by about that much, and those from the blank were mostly more negative than the measured ones. This layer's mean shift is negative from the blank and positive from the stack with no layer, so the calculation doesn't show which way it moves a threshold.", "threshold_shift_of_all_cells_V": {"mean": -0.098, "standard_error": 0.077, "cells": 116, "mean_from_the_stack_with_no_layer": 0.179}, "r2SCAN": {"vacuum_step_hafnia_less_silica_eV": -1.212, "slab_gap_eV": 3.656, "highest_filled_state_shares": {"O": 0.95, "Si": 0.0, "Hf": 0.03, "Sn": 0.01, "Mg": 0.0}, "lowest_empty_state_shares": {"O": 0.61, "Si": 0.01, "Hf": 0.12, "Sn": 0.25, "Mg": 0.01}, "threshold_shift_V": -0.649, "largest_force_left_eV_per_angstrom": 0.064, "dopants": {"Mg": {"effective_coordination_number": 4.27, "oxygen_bond_angstrom": 2.011, "share_of_its_oxygens_on_Si": 0.33, "share_of_its_oxygens_on_Hf": 0.67}, "Sn": {"effective_coordination_number": 5.01, "oxygen_bond_angstrom": 2.024, "share_of_its_oxygens_on_Si": 0.27, "share_of_its_oxygens_on_Hf": 0.8}}, "Si_O_Si_bridges": 41, "oxygens_on_one_Si": 14, "O_O_bonds": 0}, "structure_from_the_learned_potentials": {"cell_angstrom": [10.5, 10.5, 29.0], "elements": "O O O O Si O Si O O O O O Si O O Si Si Si O Si Si O O O Si O Si O O Si O O O Si O O O O O Si Si O O Si O O O O O Si Si O O O O O O Si Si O Si O O O Si Si O O Si O O Si O Hf Hf O O O O O O O O O O O O Hf O O Hf Hf O O O Hf Hf O O Hf O Hf Hf O Hf Hf Hf Hf O O Hf O Hf O O O O O O O O O O Hf O O O O Hf Hf Hf Hf O O O O Hf O Hf O O Hf O O O Sn O O O O O O Sn O O O Mg Sn O Mg O Sn Sn O O Sn", "tags": "0100111100100001010001101111000100100000111011001000101111110001101011012121122222111221122212221112111211211122221211112111212221121222222121111111111111111111111111", "positions_angstrom": [[7.958, 3.794, 7.647], [6.145, 8.703, 10.096], [5.118, 6.359, 5.347], [9.864, 5.05, 6.096], [3.014, 9.454, 9.617], [0.968, 2.633, 9.868], [3.142, 3.805, 11.132], [5.348, 9.256, 14.959], [9.252, 0.925, 7.799], [0.346, 1.408, 5.666], [3.776, 4.642, 15.222], [6.62, 9.999, 7.661], [1.799, 3.466, 8.61], [5.679, 4.941, 7.436], [5.818, 0.955, 5.488], [10.09, 7.516, 12.265], [1.825, 1.175, 6.343], [5.124, 7.841, 11.072], [1.164, 7.209, 6.554], [4.845, 2.131, 6.039], [5.746, 4.946, 5.803], [6.335, 4.015, 9.676], [4.546, 4.374, 11.783], [1.703, 10.051, 6.349], [0.913, 1.186, 10.649], [1.114, 4.074, 14.069], [3.195, 5.68, 16.31], [8.649, 7.062, 13.017], [5.318, 7.782, 7.677], [0.31, 5.913, 7.128], [3.46, 8.271, 6.002], [3.295, 2.294, 11.719], [8.858, 8.914, 8.828], [5.643, 9.071, 8.61], [3.6, 8.49, 10.83], [2.117, 8.838, 8.427], [7.311, 4.863, 5.339], [4.976, 3.59, 5.287], [1.847, 2.175, 7.631], [2.095, 8.552, 6.829], [8.977, 7.352, 9.296], [9.798, 7.257, 10.688], [7.691, 0.502, 10.054], [9.296, 1.217, 6.169], [7.437, 9.948, 12.571], [3.127, 3.875, 9.467], [4.357, 10.012, 8.928], [9.771, 6.56, 8.153], [7.588, 6.505, 9.362], [6.4, 3.652, 8.12], [5.002, 7.804, 6.077], [8.697, 2.614, 5.593], [0.042, 9.002, 12.525], [8.28, 0.032, 5.62], [10.264, 0.255, 10.033], [4.932, 2.094, 14.172], [1.818, 4.602, 11.605], [8.949, 0.022, 9.142], [7.002, 0.603, 11.544], [0.742, 6.549, 12.881], [6.719, 10.214, 6.024], [3.318, 1.574, 5.765], [5.481, 2.404, 7.549], [0.795, 1.193, 12.268], [8.27, 5.411, 12.809], [8.514, 4.124, 6.151], [2.276, 0.182, 10.389], [6.064, 8.851, 5.399], [6.559, 5.558, 10.205], [5.65, 7.841, 12.581], [1.253, 4.799, 7.861], [0.736, 4.917, 12.765], [6.327, 2.53, 21.889], [9.203, 9.588, 19.459], [7.792, 2.527, 23.282], [6.227, 4.075, 16.327], [10.388, 0.788, 20.152], [1.074, 6.03, 21.893], [1.075, 9.534, 21.889], [1.077, 2.533, 21.899], [9.05, 9.543, 21.692], [3.838, 7.784, 23.648], [5.576, 9.622, 18.152], [0.044, 1.405, 15.433], [9.073, 9.68, 14.629], [6.644, 4.276, 23.711], [3.802, 9.544, 21.693], [0.539, 3.387, 15.808], [7.252, 7.349, 15.743], [3.837, 4.282, 23.659], [5.214, 7.778, 22.183], [7.797, 6.027, 23.281], [7.459, 1.457, 16.603], [1.4, 7.783, 23.701], [9.053, 2.531, 21.7], [5.208, 0.78, 22.181], [6.932, 8.596, 13.959], [1.741, 4.964, 16.716], [7.711, 8.061, 19.51], [10.458, 0.783, 22.184], [2.565, 0.848, 19.087], [6.623, 0.849, 18.3], [3.996, 9.654, 19.282], [6.65, 7.778, 23.707], [3.598, 6.008, 19.598], [1.654, 0.554, 17.178], [7.797, 9.532, 23.278], [3.619, 2.442, 19.606], [7.966, 0.723, 19.713], [3.147, 9.632, 17.368], [2.547, 6.03, 23.278], [6.324, 9.529, 21.893], [2.545, 2.531, 23.286], [9.084, 4.282, 23.655], [7.521, 3.025, 18.924], [1.393, 0.78, 23.71], [4.915, 2.448, 17.93], [5.03, 0.829, 20.02], [10.174, 7.852, 20.087], [5.005, 4.294, 19.996], [9.084, 0.78, 23.656], [7.173, 5.901, 18.114], [2.45, 4.038, 19.481], [4.462, 2.939, 15.807], [6.641, 0.78, 23.707], [1.432, 9.732, 15.624], [3.835, 0.783, 23.655], [1.396, 4.284, 23.713], [10.462, 7.783, 22.179], [9.351, 2.416, 19.546], [0.59, 10.363, 13.803], [10.461, 4.28, 22.187], [8.016, 9.654, 17.651], [9.051, 6.033, 21.695], [9.089, 7.784, 23.649], [3.804, 6.028, 21.695], [2.546, 9.535, 23.277], [3.802, 2.535, 21.701], [5.209, 4.276, 22.186], [2.571, 2.168, 16.293], [6.326, 6.026, 21.896], [8.77, 6.425, 19.618], [4.532, 7.777, 19.911], [10.33, 10.466, 17.796], [7.263, 2.149, 12.087], [7.749, 5.425, 15.971], [9.785, 6.034, 18.015], [5.175, 6.388, 10.353], [4.199, 5.556, 17.66], [2.68, 9.918, 13.559], [7.256, 5.286, 11.601], [1.885, 6.572, 19.071], [5.364, 2.658, 12.335], [0.2, 2.929, 17.97], [5.34, 0.674, 11.536], [9.65, 4.638, 12.43], [6.827, 8.076, 17.662], [3.375, 9.054, 15.294], [3.106, 7.155, 15.734], [3.463, 0.369, 12.074], [7.43, 4.969, 14.07], [0.83, 4.918, 18.557], [8.976, 0.243, 16.248], [9.37, 4.327, 15.915], [10.044, 4.334, 20.098], [6.089, 4.228, 18.299]]}, "structure_after_r2SCAN": {"cell_angstrom": [10.5, 10.5, 29.0], "elements": "O O O O Si O Si O O O O O Si O O Si Si Si O Si Si O O O Si O Si O O Si O O O Si O O O O O Si Si O O Si O O O O O Si Si O O O O O O Si Si O Si O O O Si Si O O Si O O Si O Hf Hf O O O O O O O O O O O O Hf O O Hf Hf O O O Hf Hf O O Hf O Hf Hf O Hf Hf Hf Hf O O Hf O Hf O O O O O O O O O O Hf O O O O Hf Hf Hf Hf O O O O Hf O Hf O O Hf O O O Sn O O O O O O Sn O O O Mg Sn O Mg O Sn Sn O O Sn", "tags": "0100111100100001010001101111000100100000111011001000101111110001101011012121122222111221122212221112111211211122221211112111212221121222222121111111111111111111111111", "positions_angstrom": [[7.958, 3.794, 7.647], [6.156, 8.741, 10.099], [5.118, 6.359, 5.347], [9.864, 5.05, 6.096], [3.007, 9.468, 9.61], [0.939, 2.674, 9.828], [3.177, 3.874, 11.09], [5.425, 9.627, 14.894], [9.252, 0.925, 7.799], [0.346, 1.408, 5.666], [3.977, 5.166, 15.198], [6.62, 9.999, 7.661], [1.799, 3.466, 8.61], [5.679, 4.941, 7.436], [5.818, 0.955, 5.488], [10.214, 7.703, 12.215], [1.825, 1.175, 6.343], [5.137, 7.881, 11.071], [1.164, 7.209, 6.554], [4.845, 2.131, 6.039], [5.746, 4.946, 5.803], [6.375, 4.045, 9.682], [4.572, 4.46, 11.738], [1.703, 10.051, 6.349], [0.909, 1.233, 10.601], [1.353, 4.348, 14.002], [3.371, 6.196, 16.281], [8.748, 7.259, 12.898], [5.318, 7.782, 7.677], [0.31, 5.913, 7.128], [3.46, 8.271, 6.002], [3.342, 2.378, 11.716], [8.858, 8.914, 8.828], [5.643, 9.071, 8.61], [3.606, 8.513, 10.821], [2.117, 8.838, 8.427], [7.311, 4.863, 5.339], [4.976, 3.59, 5.287], [1.847, 2.175, 7.631], [2.095, 8.552, 6.829], [9.042, 7.378, 9.316], [9.975, 7.41, 10.636], [7.724, 0.563, 10.034], [9.296, 1.217, 6.169], [7.54, 10.066, 12.547], [3.154, 3.859, 9.428], [4.357, 10.012, 8.928], [9.771, 6.56, 8.153], [7.672, 6.526, 9.481], [6.4, 3.652, 8.12], [5.002, 7.804, 6.077], [8.697, 2.614, 5.593], [0.159, 9.174, 12.57], [8.28, 0.032, 5.62], [10.292, 0.249, 10.013], [5.102, 2.48, 14.226], [1.84, 4.699, 11.482], [8.965, 0.022, 9.133], [7.075, 0.72, 11.529], [0.874, 6.726, 12.788], [6.719, 10.214, 6.024], [3.318, 1.574, 5.765], [5.481, 2.404, 7.549], [0.78, 1.38, 12.198], [8.366, 5.609, 12.825], [8.514, 4.124, 6.151], [2.287, 0.233, 10.353], [6.064, 8.851, 5.399], [6.619, 5.568, 10.273], [5.639, 7.94, 12.591], [1.253, 4.799, 7.861], [0.846, 5.102, 12.693], [6.444, 3.195, 21.856], [9.337, 10.219, 19.417], [7.909, 3.192, 23.248], [6.396, 4.633, 16.35], [10.51, 1.452, 20.116], [1.191, 6.695, 21.859], [1.191, 10.199, 21.855], [1.194, 3.198, 21.865], [9.167, 10.208, 21.658], [3.955, 8.449, 23.614], [5.743, 10.279, 18.118], [0.257, 1.924, 15.518], [9.301, 10.238, 14.626], [6.761, 4.94, 23.678], [3.918, 10.209, 21.659], [0.763, 3.888, 15.799], [7.43, 7.823, 15.708], [3.953, 4.947, 23.625], [5.331, 8.443, 22.149], [7.914, 6.692, 23.247], [7.64, 2.06, 16.564], [1.516, 8.448, 23.668], [9.169, 3.196, 21.666], [5.325, 1.445, 22.148], [6.884, 8.783, 13.901], [1.926, 5.49, 16.676], [7.852, 8.675, 19.478], [10.575, 1.448, 22.15], [2.71, 1.443, 19.044], [6.762, 1.521, 18.262], [4.16, 10.293, 19.24], [6.766, 8.443, 23.674], [3.718, 6.644, 19.568], [1.799, 1.099, 17.141], [7.914, 10.196, 23.244], [3.72, 3.059, 19.574], [8.104, 1.355, 19.658], [3.326, 10.197, 17.328], [2.663, 6.695, 23.244], [6.441, 10.194, 21.859], [2.662, 3.196, 23.253], [9.201, 4.947, 23.622], [7.618, 3.644, 18.903], [1.509, 1.445, 23.677], [5.042, 3.054, 17.916], [5.161, 1.486, 19.995], [10.325, 8.492, 20.037], [5.114, 4.938, 19.975], [9.2, 1.444, 23.623], [7.329, 6.498, 18.104], [2.574, 4.677, 19.458], [4.651, 3.468, 15.79], [6.758, 1.445, 23.674], [1.576, 10.238, 15.626], [3.951, 1.448, 23.621], [1.513, 4.949, 23.679], [10.578, 8.448, 22.146], [9.468, 3.064, 19.525], [0.655, 10.626, 13.775], [10.577, 4.944, 22.154], [8.178, 10.238, 17.602], [9.168, 6.698, 21.662], [9.205, 8.449, 23.615], [3.921, 6.693, 21.662], [2.662, 10.2, 23.243], [3.918, 3.2, 21.667], [5.326, 4.941, 22.153], [2.749, 2.734, 16.311], [6.442, 6.691, 21.862], [8.942, 7.058, 19.579], [4.66, 8.415, 19.87], [10.494, 11.02, 17.797], [7.321, 2.262, 12.064], [7.976, 5.919, 16.006], [9.906, 6.653, 17.926], [5.241, 6.423, 10.382], [4.363, 6.148, 17.639], [2.774, 10.157, 13.506], [7.298, 5.276, 11.684], [2.022, 7.194, 18.981], [5.419, 2.771, 12.315], [0.327, 3.553, 17.968], [5.415, 0.778, 11.548], [9.74, 4.807, 12.475], [6.988, 8.676, 17.632], [3.473, 9.535, 15.294], [3.217, 7.652, 15.694], [3.531, 0.461, 11.963], [7.551, 5.356, 14.151], [0.956, 5.536, 18.488], [9.141, 0.823, 16.222], [9.632, 4.908, 15.841], [10.16, 5.009, 20.056], [6.191, 4.868, 18.291]]}, "run_times": ["melt and quench of 2 cells with the learned potential PET-MAD, 64 runs (166 atoms): 2,126 to 6,181 s each on 4 vCPUs (AMD EPYC, Intel Xeon).", "r²SCAN relaxation, 127 runs (166 atoms): 137 to 1,280 s each on 16 vCPUs (AMD EPYC, Intel Xeon).", "HSE06 single point, 4 runs (166 atoms): 487 to 764 s each on 16 vCPUs (AMD EPYC, Intel Xeon)."]}